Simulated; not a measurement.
{"formula": "RbSrPO4", "space_group": "Pnma", "property": "large polarons", "method": {"name": "r²SCAN, by Fröhlich's model and Feynman's solution of it, from the band masses, the Born charges and the vibrations at Γ", "program": "dft", "known_error": "In our tests on six simple semiconductors and halides, the electrons' coupling lay within 20% of the value that follows from measurements in five (listed by Devreese, arXiv:cond-mat/0004497) and was half of it in CuCl (whose measured phonon we took from memory), and holes, edges of d or f bands and compounds of Pb, Bi or Po weren't tested."}, "notes": ["Masses are in electron masses, at the polar phonons' energy from each band edge, and α is the Fröhlich coupling. The model leaves out short-range forces, which can trap a carrier whatever its α.", "Here k is in the reciprocal vectors of the cell that is given.", "The remaining notes are on the crystal's structure and ground state.", "The gap in r²SCAN is typically 20 to 30% too narrow, by our tests."], "caution": "Some of these results are doubtful; see the notes after them.", "values": {"electron_frohlich_coupling": null, "electron_polaron_binding_meV": null, "electron_polaron_mass_m_e": null, "hole_frohlich_coupling": null, "hole_polaron_binding_meV": null, "hole_polaron_mass_m_e": null, "mean_longitudinal_polar_phonon_meV": null}, "structure": {"cell": {"a": 7.519, "b": 5.612, "c": 9.753}, "sites": [["Rb", "4c", 0.1499, 0.25, 0.0862], ["Sr", "4c", -0.0002, 0.25, 0.6947], ["P", "4c", 0.2233, 0.25, 0.4164], ["O", "4c", 0.0187, 0.25, 0.4238], ["O", "4c", 0.2989, 0.25, 0.5647], ["O", "8d", 0.2139, 0.5232, 0.8397]], "relaxed_in": "r²SCAN", "starting_structure": "a calculated one from the Materials Cloud three-dimensional crystals database, as copied in the data set Massive Atomic Diversity"}, "ground_state": {"method": "r²SCAN", "program": "dft", "energy_above_hull_meV_per_atom": 0, "magnetic_order": "none"}, "notes_on_the_results": {"notes": ["A vibration at Γ is imaginary, at 53i cm⁻¹, so the crystal would distort. That vibration's kinetic energy is 68% O and 22% Sr.", "ε∞ is 2.75. What follows is for the undistorted crystal, and leaves out any vibration that stays imaginary with the long wave's own field. By the others, 1/ε∞ − 1/ε₀, as a mean over directions, is 0.284. The longitudinal polar modes that screen most lie between 10 and 134 meV. One mean stands for them only roughly. Of all this, only ε∞ counts as a value.", "Electrons, at Γ: the conductivity mass is 0.45, and α uses ⟨√m⟩² = 0.45. Summed over the polar modes, α is 4.01, and with a mean phonon of 36 meV the length √(ħ/2mω) is 15.3 Å. The polaron is bound by 154 meV, and its mass is 1.2. None of these numbers for the electrons counts as a value, since the crystal would distort.", "Holes, at Γ: the conductivity mass is 3.1, and α uses ⟨√m⟩² = 3.2. Summed over the polar modes, α is 10.58, and with a mean phonon of 36 meV the length √(ħ/2mω) is 5.7 Å. The polaron is bound by 538 meV, and its mass is 640. The polaron's binding and mass are unsure, since so strongly coupled a carrier may well trap itself and hop, which a large polaron's model doesn't describe. Another valley at the zone-boundary point k = (0, 0.5, 0.5), 0.11 eV further from the gap, is left out. None of these numbers for the holes counts as a value, since the crystal would distort.", "The remaining notes are on the crystal's structure and ground state.", "Learned potentials relaxed some other structures of this formula and put them higher, and DFT didn't calculate them, so one may still be lower."]}, "run_times": {"this_property": ["r²SCAN DFPT Γ-point phonons, permittivity and Born charges with their ground state (28 atoms, 24 k-points, further k-points of its own for the field's response): 54 s on 16 vCPUs (AMD EPYC).", "r²SCAN single point with band energies (28 atoms, 24 k-points, bands at 56 k-points): 13 s on 16 vCPUs (AMD EPYC).", "r²SCAN single point with band energies, 3 runs (28 atoms, 24 k-points, bands at 4 k-points): 12 to 15 s each on 4 vCPUs (AMD EPYC), summing to 41 s.", "Together these used 21 vCPU-minutes."]}}